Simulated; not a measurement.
{"formula": "Ba2AlMoO6", "space_group": "C2/m", "property": "magnetic ground state among collinear orders", "method": {"name": "r²SCAN+U (U = 2.7 eV on Mo)", "program": "dft", "known_error": "On oxides and halides with a U in our tests, it told rightly whether a magnet has a net moment or is an antiferromagnet in 158 of 184, missed measured ordered moments by 0.3 μB on average, and gave an order to 10 of 11 that really have none. Its competing phases and elements may have used any of our builds. Put on one zero, their energies agreed within 0.13 meV per atom in nine of ten, but about one magnetic run in fifty ended in another state."}, "notes": ["The moments are spins alone, and a site's is that within a sphere whose radius is about 0.4 of its atom's shortest bond. That holds only a third to three quarters of a 4d or 5d ion's spin.", "A label such as Mo1 counts that element's sites, in the structure's order.", "The gap in r²SCAN+U may be too narrow, but a U on Mo or W can also open a gap in a crystal that is really a metal.", "A U can give moments to a compound with one d electron that really has none, as it does the metal SrVO₃, and VO₂, whose ions really pair.", "With a U, an order of the d orbitals can distort a crystal far more than it really does."], "caution": "Some of these results are doubtful; see the notes after them.", "values": {"magnetic_order": "antiferromagnetic", "kind_of_order_is_decided_in_this_method": true, "net_moment_μB_per_formula_unit": 0.0, "site_moments_μB": {"Mo1": [0.56, -0.56], "Mo2": [0.5, -0.5]}, "list_of_orders": [{"order": "the ground state's order (spins opposed in all of the Mo1–Mo1 pairs at 5.67 Å, half of the Mo1–Mo2 pairs at 5.69 Å, half of the Mo1–Mo1 pairs at 5.75 Å and all of the Mo1–Mo2 pairs at 5.88 Å)", "energy_meV_per_magnetic_atom": -4.3}, {"order": "spins opposed in none of the Mo1–Mo1 pairs at 5.67 Å, none of the Mo1–Mo2 pairs at 5.69 Å, all of the Mo1–Mo1 pairs at 5.75 Å and all of the Mo1–Mo2 pairs at 5.88 Å", "energy_meV_per_magnetic_atom": -3.6}, {"order": "spins opposed in none of the Mo1–Mo1 pairs at 5.67 Å, all of the Mo1–Mo2 pairs at 5.69 Å, none of the Mo1–Mo1 pairs at 5.75 Å and all of the Mo1–Mo2 pairs at 5.88 Å", "energy_meV_per_magnetic_atom": -2.7}, {"order": "parallel spins", "energy_meV_per_magnetic_atom": 0}]}, "structure": {"cell": {"a": 10, "b": 5.674, "c": 9.868, "beta": 107.46}, "sites": [["Ba", "4i", 0.1273, 0, 0.382], ["Ba", "4i", 0.2845, 0, 0.8501], ["Al", "4i", 0.3917, 0, 0.2116], ["Mo", "2a", 0, 0, 0], ["Mo", "2d", 0, 0.5, 0.5], ["O", "4i", 0.205, 0, 0.1128], ["O", "4i", 0.3715, 0, 0.6073], ["O", "8j", 0.0402, 0.2552, 0.8808], ["O", "8j", 0.1157, 0.2766, 0.6458]], "relaxed_in": "r²SCAN+U (U = 2.7 eV on Mo)", "starting_structure": "a calculated one from the Alexandria database"}, "ground_state": {"method": "r²SCAN+U", "program": "dft", "energy_above_hull_meV_per_atom": 70}, "notes_on_the_results": {"notes": ["By their coarse meshes of k-points, the list's energies can be several meV off.", "The crystal's relaxation began in space group R-3m with 20 atoms in the primitive cell, and didn't keep that symmetry.", "Spins are opposed in all of the Mo1–Mo1 pairs at 5.67 Å and in all of the Mo2–Mo2 pairs at 5.67 Å. The spins form alternating (111) layers, 4.1 Å apart.", "This is the lowest state found from ten collinear starts. The list's distances and energies, per Mo, are from rougher runs with fewer k-points, on the structure relaxed from parallel spins. With the full k-points, and relaxed only where that promised a gain, this state lies 4.3 meV per Mo below parallel spins. Relaxing this order promised next to no gain, so its structure is the one to which the parallel start relaxed. The list leaves out further states, from −2.5 up.", "The electrons with a U may settle in several states, and this is the lowest that a search found in this cell. The orbitals with a U have less symmetry than the starting structure, and the atoms were free to follow."]}}